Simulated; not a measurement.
{"formula": "Ti5Fe6Al", "space_group": "Immm", "property": "relaxed structure and formation energy", "method": {"name": "r²SCAN", "program": "dft", "known_error": "On alloys and other crystals with few anions or none in our tests, it missed measured formation enthalpies by 0.05 eV per atom and volumes by 1.5% on average. Its competing phases and elements may have used any of our builds. Put on one zero, their energies agreed within 0.13 meV per atom in nine of ten, but about one magnetic run in fifty ended in another state."}, "notes": ["A learned potential took the relaxation's first steps, and DFT finished it. No distortion of lower symmetry was looked for, except any that an order of spins or orbitals brings, so the crystal may be unstable against one.", "The hull is built from a list of measured and predicted phases of these elements, in the same method. Most of those were relaxed by a learned potential and then loosely by DFT, which in a few left the potential's cell as it was.", "In our tests the cohesive energies of 22 transition metals missed by 0.4 eV per atom on average, and a compound carries its elements' errors in proportion.", "The states at the Fermi level are averaged over about 0.1 eV.", "A label such as Ti1 counts that element's sites, in the structure's order.", "The formation energy is relative to ω-Ti (lower in r²SCAN than its usual form), ferromagnetic bcc Fe and fcc Al.", "Our list of phases has no other structure of this formula, so none was compared.", "r²SCAN puts the magnetic metals Cr, Fe and Co too low in energy beside many of their compounds, so one that has been made can seem unstable, most of all where that element is among its competing phases. In our tests, the formation energies of CoSb, Co₂P, Zr₂Co, HfCo₂, FeGe, FeSi and Cr₃Si lay about 0.1 to 0.2 eV per atom above measured ones, but those of Pt's alloys with Cr or Fe (CrPt₃, FePt, FePt₃ and Fe₃Pt) lay about as far below."], "structure": {"cell": {"a": 4.122, "b": 5.844, "c": 12.384}, "sites": [["Ti", "2a", 0, 0, 0], ["Ti", "4i", 0, 0, 0.3395], ["Ti", "4j", 0.5, 0, 0.1684], ["Fe", "4h", 0, 0.2551, 0.5], ["Fe", "8l", 0, 0.248, 0.168], ["Al", "2d", 0.5, 0, 0.5]], "relaxed_in": "r²SCAN", "before_relaxation": {"source": "a calculated one from the Alexandria database", "space_group": "Immm", "cell": {"a": 4.151, "b": 5.872, "c": 12.448}, "sites": [["Ti", "2a", 0, 0, 0], ["Ti", "4i", 0, 0, 0.3396], ["Ti", "4j", 0.5, 0, 0.1685], ["Fe", "4h", 0, 0.255, 0.5], ["Fe", "8l", 0, 0.2482, 0.1681], ["Al", "2d", 0.5, 0, 0.5]]}}, "values": {"formation_energy_eV_per_atom": -0.25, "energy_above_hull_meV_per_atom": 19, "cohesive_energy_eV_per_atom": 4.83, "band_gap_eV": 0.0, "states_at_fermi_level_per_eV_per_atom": 0.26, "unenhanced_sommerfeld_coefficient_mJ_per_K2_per_mol_of_atoms": 0.61, "density_g_per_cm3": 6.7, "volume_Å3_per_atom": 12.43, "magnetic_order": "none", "dimensions_of_bonding": 3, "is_polar": false, "nearest_neighbours_Å": {"Ti–Fe": 2.48, "Fe–Al": 2.54}, "neighbours": {"Ti1": "8 Fe (4 at 2.51 and 4 at 2.54 Å), 2 Al at 2.92 Å and 4 Ti at 2.93 Å", "Ti2": "8 Fe (2 at 2.48, 4 at 2.53 and 2 at 2.57 Å), 2 Al at 2.86 Å and 4 Ti (2 at 2.92 and 2 at 2.96 Å)", "Ti3": "8 Fe (2 at 2.50, 4 at 2.52 and 2 at 2.53 Å) and 6 Ti (2 at 2.92, 2 at 2.93 and 2 at 2.96 Å)", "Fe1": "6 Ti (2 at 2.48, 2 at 2.51 and 2 at 2.53 Å), 2 Al at 2.54 Å and 6 Fe (1 at 2.86, 4 at 2.93 and 1 at 2.98 Å)", "Fe2": "7 Ti at 2.50 to 2.57 Å, 1 Al at 2.55 Å and 6 Fe at 2.89 to 2.95 Å", "Al": "8 Fe (4 at 2.54 and 4 at 2.55 Å) and 6 Ti (4 at 2.86 and 2 at 2.92 Å)"}, "lowest_mixture_of_other_formulas": [{"formula": "TiFe", "space_group": "Pm-3m", "share_of_atoms": 0.5, "formation_energy_eV_per_atom": -0.228, "structure_is_from": "the Materials Project"}, {"formula": "Ti2Fe3Al", "space_group": "P6_3/mmc", "share_of_atoms": 0.5, "formation_energy_eV_per_atom": -0.31, "structure_is_by_analogy": true}], "energy_above_that_mixture_meV_per_atom": 19}, "notes_on_the_results": {"notes": ["The relaxed crystal is itself among the listed phases, one from Alexandria.", "This is the lowest state found from 15 collinear starts. With the two compared states relaxed and with the full k-points, the best magnetic state is ferrimagnetic, with moments of up to 2.1 μB, and lies 47 meV per Fe higher."]}, "run_times": {"relaxation_and_ground_state": ["The learned potential PET-OMat, first guess at the structure, which DFT may not use (12 atoms): 12 s on 4 vCPUs (AMD EPYC).", "r²SCAN single point, 6 runs (12 atoms): from 14 s (320 k-points, light settings) to 88 s (243 k-points, spin-polarised, light settings) on 4 vCPUs (AMD EPYC), summing to 4.2 min.", "r²SCAN single point, 12 runs (spin-polarised): from 11 s (12 atoms, 320 k-points, light settings) to 36 s (24 atoms, 160 k-points, light settings) on 16 vCPUs, summing to 4.1 min.", "r²SCAN relaxation (12 atoms, 243 k-points, 5 steps): 11 s on 16 vCPUs (AMD EPYC).", "r²SCAN single point (12 atoms, 243 k-points, spin-polarised, light settings): 59 s on 4 vCPUs (AMD EPYC).", "r²SCAN single point (12 atoms, 320 k-points, spin-polarised, light settings): 22 s on 16 vCPUs (AMD EPYC).", "r²SCAN relaxation, with its SCF unconverged (12 atoms, 240 k-points, spin-polarised): 3.1 min on 16 vCPUs (AMD EPYC).", "r²SCAN relaxation (12 atoms, 240 k-points, spin-polarised, 7 steps): 12 min on 16 vCPUs (AMD EPYC).", "r²SCAN single point with band energies (12 atoms, 320 k-points, bands at 249 k-points): 14 s on 16 vCPUs (AMD EPYC).", "Together these used 5.8 vCPU-hours."]}}